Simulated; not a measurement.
{"formula": "TiPdIn", "space_group": "Cmcm", "property": "magnetic moments under pressure", "method": {"name": "r²SCAN, from cells of slightly less and more volume with the shape and atoms relaxed, at 0 K", "program": "dft", "known_error": "In our tests of r²SCAN on three strongly magnetic metals, the net moment's fall with pressure was within 12% of the measured one in two of them, but three times too small in YFe₂, and in 29 crystals whose d ln m/d ln V was 1 or more, another meta-GGA found no magnetic order in half, and typically differed by a factor of two in the rest."}, "notes": ["The remaining notes are on the crystal's structure and ground state.", "r²SCAN can give a metal moments that are too large, or that the real one lacks, and can choose the wrong order."], "caution": "The crystal's structure or ground state is in some doubt; see the notes after the results.", "values": {"log_moment_slope_with_log_volume": 2.39, "hydrostatic_bulk_modulus_GPa": 123}, "structure": {"cell": {"a": 4.36, "b": 11.1, "c": 4.321}, "sites": [["Ti", "4c", 0, 0.0921, 0.25], ["Pd", "4c", 0, 0.7561, 0.25], ["In", "4c", 0, 0.406, 0.25]], "relaxed_in": "r²SCAN", "starting_structure": "a calculated one from the Alexandria database"}, "ground_state": {"method": "r²SCAN", "program": "dft", "energy_above_hull_meV_per_atom": 22, "magnetic_order": "antiferromagnetic", "kind_of_order_is_decided_in_this_method": false}, "notes_on_the_results": {"notes": ["With 2% less and more volume (steps of 0.02 in ln V), and the shape and atoms relaxed, in the same magnetic order, the pressure changes by +2.58 and −2.35 GPa, which is a bulk modulus of 123 GPa. Each 1% of volume changes a by 0.45%, b by 0.11% and c by 0.44%.", "The integral of the spin density's size, which is 0.34 μB per atom, changes by −4.64% when squeezed and by +4.92% when stretched, so d ln m/d ln V is 2.39.", "The remaining notes are on the crystal's structure and ground state.", "Another structure of this formula, one built by analogy with a form of TiPdGa, in space group P6_3/mmc, lies 12 meV per atom below the crystal.", "The magnetic order is undecided, since the lowest states are too close to rank with confidence."]}, "run_times": {"this_property": ["r²SCAN relaxation in a fixed cell, 8 runs (12 atoms, 432 k-points, spin-polarised): from 21 s (2 steps) to 1.8 min (4 steps) on 16 vCPUs (Intel Xeon), summing to 7.1 min."]}}